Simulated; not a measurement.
{"formula": "La2Co3IrP4", "space_group": "P-4m2", "property": "electric field gradients and quadrupole couplings", "method": {"name": "r²SCAN", "program": "dft", "known_error": "These runs use the DFT code's usual PAW data, as the ground state did."}, "notes": ["The gradients are for atoms at rest. Vzz is the tensor's principal value of largest size. A coupling is the size of eQVzz/h, for the isotope's tabulated quadrupole moment Q (Stone, IAEA, INDC(NDS)-0833, 2021). A site's number counts its element's sites in the structure's order.", "Spin–orbit coupling is left out, which can move the gradients at and beside Ir. In our tests it moved some heavy elements' by next to nothing, and Bi's in Bi₂Se₃ by over half.", "The gradients are those of the magnetic state, whose order, uneven filling of the orbitals or slight distortion can give a site a gradient or an asymmetry that the structure's symmetry forbids. Where it makes a site's atoms differ, the largest is given. An NQR line leaves out the hyperfine field of that order, which would split it.", "The remaining notes are on the crystal's structure and ground state.", "r²SCAN puts the magnetic metals Cr, Fe and Co too low in energy beside many of their compounds, so one that has been made can seem unstable, most of all where that element is among its competing phases.", "r²SCAN can give a metal moments that are too large, or that the real one lacks, and can choose the wrong order."], "caution": "Some of these results are doubtful; see the notes after them.", "structure": {"cell": {"a": 4.081, "c": 9.32}, "sites": [["La", "2g", 0, 0.5, 0.262], ["Co", "1a", 0, 0, 0], ["Co", "2g", 0, 0.5, 0.6064], ["Ir", "1b", 0.5, 0.5, 0], ["P", "1c", 0.5, 0.5, 0.5], ["P", "1d", 0, 0, 0.5], ["P", "2g", 0, 0.5, 0.8641]], "relaxed_in": "r²SCAN", "starting_structure": "a calculated one from the Alexandria database"}, "values": {"sites": {"La": {"Vzz_1e21_V_per_m2": -2.29, "asymmetry": 0.97, "isotope": "139La", "quadrupole_coupling_size_MHz": 11.4, "highest_NQR_line_MHz": 2.2}, "Co1": {"Vzz_1e21_V_per_m2": -2.15, "asymmetry": 0.0, "isotope": "59Co", "quadrupole_coupling_size_MHz": 21.8, "highest_NQR_line_MHz": 4.67}, "Co2": {"Vzz_1e21_V_per_m2": -2.85, "asymmetry": 0.02, "isotope": "59Co", "quadrupole_coupling_size_MHz": 29.0, "highest_NQR_line_MHz": 6.21}, "Ir": {"Vzz_1e21_V_per_m2": -3.73, "asymmetry": 0.0, "Vzz_axis": "along c", "isotope": "191Ir", "quadrupole_coupling_size_MHz": 73.7, "highest_NQR_line_MHz": 36.8}, "P1": {"Vzz_1e21_V_per_m2": -4.45, "asymmetry": 0.0}, "P2": {"Vzz_1e21_V_per_m2": -4.58, "asymmetry": 0.0}, "P3": {"Vzz_1e21_V_per_m2": 0.19, "asymmetry": 0.74}}}, "ground_state": {"method": "r²SCAN", "program": "dft", "energy_above_hull_meV_per_atom": 54, "magnetic_order": "antiferromagnetic"}, "notes_on_the_results": {"notes": ["At Ir, a coarser mesh of k-points changes the gradient by 7%.", "By Löwdin's projections in the DFT code, Ir's d orbitals hold 8.08 electrons, and dxy + dx²−y² − (dxz + dyz)/2 − dz² is −0.13, with z along the axis of Vzz. These counts move charge from anions to cations, so they compare only between sites with like neighbours, and to about 0.03 electron. A positive imbalance makes Vzz more positive, but uneven p orbitals, which aren't counted, often outweigh it.", "The gradient at Ir is less sure than the known error says.", "At La, Co1, Co2, P1, P2 and P3, a coarser mesh of k-points may change the gradient by up to a quarter, or by 0.04 × 10²¹ V/m² where it is small.", "Where the asymmetry is near 1, Vzz's sign and axis say little."]}, "run_times": {"this_property": ["r²SCAN single point with electric field gradients (20 atoms, 800 k-points, spin-polarised): 3.0 min on 16 vCPUs (Intel Xeon).", "r²SCAN single point with electric field gradients on a coarser k-mesh as a check (20 atoms, 288 k-points, spin-polarised): 9.3 min on 4 vCPUs (Intel Xeon).", "r²SCAN single point (20 atoms, 288 k-points, spin-polarised): 83 s on 16 vCPUs (AMD EPYC).", "Together these used 1.8 vCPU-hours."]}}